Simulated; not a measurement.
{"material": "amorphous Al₀.₈Zr₀.₂O₁.₆ on 3C-SiC", "family": "amorphous insulators on silicon, germanium and other cubic channels", "design": {"channel": "3C-SiC", "host": "Al", "guest": "Zr", "share": 0.2, "nitrogen": 0}, "what": "one periodic stack of amorphous Al₀.₈Zr₀.₂O₁.₆ and 3C-SiC(001), with two interfaces", "formula": "Al28Zr7C60O76Si70", "method": "A stack is periodic, with two abrupt interfaces on 3C-SiC(001), and has no native oxide, interlayer, hydrogen or fixed charge. Both of the channel's faces end in Si. The insulator has just enough extra anions to take the electrons of the faces' cut bonds. The insulator was melted and quenched between the faces by the learned potential PET-MAD, with every mass set to 25 u, under restraints that keep the channel whole, its back bonds free of anions, the anions apart and the film unpolarised. Then r²SCAN relaxed it for up to about eight steps at one k-point, with the channel's inner planes held, and lined up the two sides by the potentials at their atoms. The insulator's edges are medians over 6 cells of the glass alone, which PET-MAD quenched and r²SCAN relaxed. They are from PBE0 with 1/ε∞ of exact exchange, in one snapshot of PET-MAD's zero-point and 300 K vibrations. The channel's edges are HSE06's at r²SCAN's lattice, with the valence edge raised as spin–orbit coupling raises r²SCAN's. The code is our DFT code, but for the channel's lattice and spin–orbit shift and the glass's ε∞, which are VASP's.", "check_against_measurements": {"summary": "This method failed its check, against internal photoemission from one group on 12 channels and photoemission from seven groups on silicon. Between channels, a change in the insulator's conduction edge over the channel's valence edge was 0.68 eV off (root mean square), where 0.5 was allowed and predicting no change gives 0.70. A change of insulator was 0.69 eV off for electrons, against 0.64, and 0.87 for holes, against 0.92. Without silica, both were about twice as far off as predicting no change. Against internal photoemission, the conduction edges of insulators other than silica lay 0.5 eV too low on silicon, on average, and 0.5 eV too high on germanium. Barriers for holes were 0.7 eV too high on average, and Al₂O₃'s and HfO₂'s on silicon 0.9 to 2.3 eV too high. Nine of the alloy channels weren't compared, SiGe among them. The channel's gap, which the barrier for electrons subtracts, is unchecked, as are the density, the permittivity and the bonds.", "properties": {}}, "caveats": ["The potential feels no long-range field, and it sets where the ions near the interface end up, and so the interface's dipole. Melting eight pairs again in r²SCAN moved their mean barriers by up to 0.7 eV, and the standard errors leave that out.", "A stack has a gap if r²SCAN gives it over 0.3 eV at its one k-point. The others are averaged in, and the mean is unsound if they are the majority.", "By our own rule, a cell is partly crystallised if its cations' strongest Bragg peak is over half a perfect crystal's. Glassy ones have 0.15 to 0.4 of it, and some lie between.", "The hybrid's gaps of these glasses can miss those of real films by about 2 eV either way. Silica's is 9.9 eV against a measured 8.9 (Afanas'ev and Stesmans, 2000)."], "this_stack": {"electron_barrier_ev": 2.395, "hole_barrier_ev": 2.306, "r2scan_gap_at_one_k_point_ev": 2.626}, "mean_of_all_stacks": {"electron_barrier_ev": 2.223, "hole_barrier_ev": 2.474, "percent_with_a_gap": 100.0}, "partly_crystallised": false, "strongest_bragg_peak_of_the_cations": 0.258, "mean_atom_of_the_channel_faces": {"bonds_to_insulator_anions": 2.05, "bonds_to_insulator_cations": 0.0, "bonds_along_the_face": 0.0, "share_with_under_four_bonds": 0.0}, "largest_force_left_ev_angstrom": 0.124, "quench_ps": 13.8, "structure_from_learned_potential": {"lattice_angstrom": [[8.708, 4.354, 0.0], [-4.354, 8.708, 0.0], [0.0, 0.0, 29.448]], "sites_fractional": [["Si", 0.9634, 0.9841, 0.4446], ["Si", 0.3194, 0.125, 0.4508], ["Si", 0.1856, 0.4073, 0.4522], ["Si", 0.5085, 0.5008, 0.4395], ["Si", 0.3912, 0.8001, 0.4435], ["Si", 0.6793, 0.8946, 0.44], ["Si", 0.6061, 0.2008, 0.4367], ["Si", 0.8961, 0.2955, 0.4375], ["Si", 0.8048, 0.5988, 0.4408], ["Si", 0.0965, 0.7022, 0.4421], ["C", 0.2493, 0.2571, 0.4103], ["C", 0.3433, 0.9582, 0.4105], ["C", 0.4495, 0.6514, 0.4066], ["C", 0.5542, 0.3519, 0.4035], ["C", 0.6472, 0.0479, 0.4034], ["C", 0.7445, 0.7459, 0.4059], ["C", 0.8499, 0.4496, 0.4045], ["C", 0.942, 0.1405, 0.4062], ["C", 0.0393, 0.8491, 0.4066], ["C", 0.1476, 0.549, 0.4084], ["Si", 0.1017, 0.1982, 0.3717], ["Si", 0.1954, 0.9039, 0.3716], ["Si", 0.2975, 0.5981, 0.3703], ["Si", 0.3956, 0.3011, 0.3699], ["Si", 0.4922, 0.0006, 0.3695], ["Si", 0.5969, 0.6989, 0.3686], ["Si", 0.7015, 0.4012, 0.3673], ["Si", 0.7975, 0.0969, 0.3676], ["Si", 0.8961, 0.7982, 0.3687], ["Si", 0.0029, 0.4998, 0.3692], ["C", 0.15, 0.05, 0.3327], ["C", 0.45, 0.15, 0.3327], ["C", 0.35, 0.45, 0.3327], ["C", 0.65, 0.55, 0.3327], ["C", 0.55, 0.85, 0.3327], ["C", 0.85, 0.95, 0.3327], ["C", 0.75, 0.25, 0.3327], ["C", 0.05, 0.35, 0.3327], ["C", 0.95, 0.65, 0.3327], ["C", 0.25, 0.75, 0.3327], ["Si", 0.0, 0.0, 0.2957], ["Si", 0.3, 0.1, 0.2957], ["Si", 0.2, 0.4, 0.2957], ["Si", 0.5, 0.5, 0.2957], ["Si", 0.4, 0.8, 0.2957], ["Si", 0.7, 0.9, 0.2957], ["Si", 0.6, 0.2, 0.2957], ["Si", 0.9, 0.3, 0.2957], ["Si", 0.8, 0.6, 0.2957], ["Si", 0.1, 0.7, 0.2957], ["C", 0.25, 0.25, 0.2587], ["C", 0.35, 0.95, 0.2587], ["C", 0.45, 0.65, 0.2587], ["C", 0.55, 0.35, 0.2587], ["C", 0.65, 0.05, 0.2587], ["C", 0.75, 0.75, 0.2587], ["C", 0.85, 0.45, 0.2587], ["C", 0.95, 0.15, 0.2587], ["C", 0.05, 0.85, 0.2587], ["C", 0.15, 0.55, 0.2587], ["Si", 0.1, 0.2, 0.2218], ["Si", 0.2, 0.9, 0.2218], ["Si", 0.3, 0.6, 0.2218], ["Si", 0.4, 0.3, 0.2218], ["Si", 0.5, 1.0, 0.2218], ["Si", 0.6, 0.7, 0.2218], ["Si", 0.7, 0.4, 0.2218], ["Si", 0.8, 0.1, 0.2218], ["Si", 0.9, 0.8, 0.2218], ["Si", 1.0, 0.5, 0.2218], ["C", 0.15, 0.05, 0.1848], ["C", 0.45, 0.15, 0.1848], ["C", 0.35, 0.45, 0.1848], ["C", 0.65, 0.55, 0.1848], ["C", 0.55, 0.85, 0.1848], ["C", 0.85, 0.95, 0.1848], ["C", 0.75, 0.25, 0.1848], ["C", 0.05, 0.35, 0.1848], ["C", 0.95, 0.65, 0.1848], ["C", 0.25, 0.75, 0.1848], ["Si", 0.0, 0.0, 0.1479], ["Si", 0.3, 0.1, 0.1479], ["Si", 0.2, 0.4, 0.1479], ["Si", 0.5, 0.5, 0.1479], ["Si", 0.4, 0.8, 0.1479], ["Si", 0.7, 0.9, 0.1479], ["Si", 0.6, 0.2, 0.1479], ["Si", 0.9, 0.3, 0.1479], ["Si", 0.8, 0.6, 0.1479], ["Si", 0.1, 0.7, 0.1479], ["C", 0.25, 0.25, 0.1109], ["C", 0.35, 0.95, 0.1109], ["C", 0.45, 0.65, 0.1109], ["C", 0.55, 0.35, 0.1109], ["C", 0.65, 0.05, 0.1109], ["C", 0.75, 0.75, 0.1109], ["C", 0.85, 0.45, 0.1109], ["C", 0.95, 0.15, 0.1109], ["C", 0.05, 0.85, 0.1109], ["C", 0.15, 0.55, 0.1109], ["Si", 0.1038, 0.1994, 0.0724], ["Si", 0.1998, 0.9015, 0.0748], ["Si", 0.2998, 0.6028, 0.0754], ["Si", 0.4011, 0.3022, 0.0701], ["Si", 0.4984, 0.004, 0.0729], ["Si", 0.6002, 0.6975, 0.0756], ["Si", 0.7007, 0.3994, 0.0711], ["Si", 0.8018, 0.1006, 0.0738], ["Si", 0.9002, 0.7984, 0.0766], ["Si", 0.9982, 0.4989, 0.0732], ["C", 0.1531, 0.0467, 0.0357], ["C", 0.4499, 0.1545, 0.0277], ["C", 0.3532, 0.4626, 0.0366], ["C", 0.6503, 0.5534, 0.0356], ["C", 0.5479, 0.8471, 0.0411], ["C", 0.8505, 0.9444, 0.0406], ["C", 0.7578, 0.2493, 0.0314], ["C", 0.0549, 0.3507, 0.0325], ["C", 0.9473, 0.6531, 0.0392], ["C", 0.2461, 0.7505, 0.0388], ["Si", 0.9998, 0.9845, 0.0038], ["Si", 0.2936, 0.0755, 0.9903], ["Si", 0.2026, 0.4307, 0.9998], ["Si", 0.4968, 0.5257, 0.9973], ["Si", 0.3996, 0.8003, 0.005], ["Si", 0.6997, 0.8893, 0.0067], ["Si", 0.6228, 0.1715, 0.9929], ["Si", 0.921, 0.2753, 0.9932], ["Si", 0.7979, 0.6188, 0.0002], ["Si", 0.0927, 0.709, 0.0034], ["Al", 0.2796, 0.0325, 0.7372], ["O", 0.9482, 0.6482, 0.4689], ["O", 0.808, 0.0567, 0.7814], ["O", 0.8125, 0.9443, 0.4685], ["O", 0.4586, 0.753, 0.6924], ["Al", 0.8833, 0.315, 0.5829], ["Al", 0.8013, 0.4016, 0.816], ["O", 0.1277, 0.5703, 0.9713], ["O", 0.0261, 0.8466, 0.8128], ["O", 0.505, 0.574, 0.6178], ["O", 0.7217, 0.3515, 0.8693], ["O", 0.0724, 0.8913, 0.6466], ["Al", 0.662, 0.9751, 0.81], ["O", 0.3741, 0.3557, 0.8057], ["O", 0.6003, 0.8577, 0.5773], ["O", 0.0459, 0.8463, 0.9748], ["Zr", 0.7485, 0.024, 0.711], ["O", 0.8789, 0.4838, 0.7109], ["O", 0.0935, 0.6921, 0.5638], ["O", 0.9028, 0.666, 0.6422], ["O", 0.1321, 0.4089, 0.8855], ["O", 0.1704, 0.4817, 0.5061], ["O", 0.5417, 0.4462, 0.9531], ["O", 0.4801, 0.1561, 0.4683], ["O", 0.3442, 0.8045, 0.61], ["Al", 0.4788, 0.72, 0.5782], ["O", 0.6146, 0.2229, 0.6967], ["O", 0.2232, 0.1167, 0.9426], ["O", 0.8122, 0.3714, 0.6364], ["O", 0.3756, 0.3279, 0.658], ["O", 0.5297, 0.0815, 0.8286], ["Al", 0.3947, 0.1914, 0.8357], ["Al", 0.163, 0.8216, 0.596], ["Al", 0.1715, 0.5307, 0.7252], ["O", 0.5307, 0.4053, 0.5343], ["Al", 0.4476, 0.1627, 0.6753], ["O", 0.9407, 0.3213, 0.9377], ["Al", 0.147, 0.7624, 0.7774], ["O", 0.2704, 0.3575, 0.9588], ["O", 0.8739, 0.2033, 0.7103], ["Al", 0.9983, 0.5072, 0.9212], ["O", 0.8608, 0.4465, 0.536], ["Al", 0.9494, 0.5, 0.6509], ["O", 0.4163, 0.2732, 0.8889], ["O", 0.3572, 0.5201, 0.7202], ["Al", 0.0538, 0.2226, 0.714], ["O", 0.5948, 0.97, 0.6621], ["O", 0.5395, 0.8492, 0.468], ["Al", 0.7018, 0.3748, 0.5186], ["Al", 0.4738, 0.7962, 0.7513], ["Al", 0.7581, 0.3466, 0.6966], ["O", 0.207, 0.176, 0.8417], ["Al", 0.4308, 0.8868, 0.6547], ["O", 0.2488, 0.158, 0.4992], ["Al", 0.2378, 0.2664, 0.9092], ["O", 0.4413, 0.6693, 0.9747], ["O", 0.1065, 0.206, 0.6543], ["O", 0.9417, 0.1139, 0.9754], ["O", 0.4986, 0.1485, 0.6129], ["Al", 0.8197, 0.2267, 0.9043], ["O", 0.0379, 0.4224, 0.5955], ["Al", 0.1131, 0.0934, 0.5317], ["O", 0.3599, 0.9287, 0.9738], ["Al", 0.57, 0.3454, 0.9071], ["O", 0.9837, 0.1683, 0.5682], ["Al", 0.1999, 0.3623, 0.6298], ["O", 0.7444, 0.7606, 0.9758], ["O", 0.8435, 0.0382, 0.6371], ["O", 0.7109, 0.2426, 0.5649], ["O", 0.3122, 0.3895, 0.5795], ["O", 0.9617, 0.6335, 0.8823], ["Zr", 0.154, 0.3916, 0.8165], ["O", 0.6183, 0.4924, 0.6975], ["O", 0.1077, 0.0778, 0.7478], ["O", 0.0313, 0.3301, 0.4655], ["O", 0.5906, 0.9344, 0.7538], ["O", 0.1785, 0.5858, 0.7899], ["O", 0.4144, 0.6513, 0.5299], ["O", 0.13, 0.3589, 0.7447], ["Zr", 0.7511, 0.6252, 0.7427], ["O", 0.2414, 0.7542, 0.4664], ["Zr", 0.9848, 0.0731, 0.8169], ["O", 0.6619, 0.5343, 0.4688], ["Al", 0.8878, 0.7319, 0.8407], ["O", 0.843, 0.5819, 0.8031], ["O", 0.5655, 0.6542, 0.7694], ["Al", 0.9763, 0.7773, 0.6799], ["O", 0.855, 0.5274, 0.9607], ["O", 0.0538, 0.9927, 0.4883], ["O", 0.892, 0.0946, 0.874], ["O", 0.6663, 0.2252, 0.94], ["O", 0.9564, 0.3026, 0.8139], ["Al", 0.3496, 0.4867, 0.5278], ["Al", 0.0339, 0.535, 0.5457], ["O", 0.8306, 0.8224, 0.7158], ["Zr", 0.514, 0.3558, 0.6007], ["O", 0.7456, 0.838, 0.8353], ["Al", 0.0315, 0.0614, 0.6213], ["O", 0.0932, 0.7083, 0.7219], ["O", 0.6843, 0.3792, 0.771], ["O", 0.3037, 0.8654, 0.7652], ["O", 0.3717, 0.4457, 0.4665], ["O", 0.6518, 0.0148, 0.9758], ["O", 0.3313, 0.0142, 0.6792], ["Al", 0.4713, 0.5791, 0.677], ["O", 0.7451, 0.2602, 0.4684], ["Zr", 0.6702, 0.0337, 0.5988], ["Zr", 0.4844, 0.3681, 0.7484], ["O", 0.1314, 0.4902, 0.6675], ["O", 0.1583, 0.9947, 0.5782], ["O", 0.3899, 0.1787, 0.738]]}, "structure_after_r2scan": {"lattice_angstrom": [[8.708, 4.354, 0.0], [-4.354, 8.708, 0.0], [0.0, 0.0, 29.448]], "sites_fractional": [["Si", 0.9642, 0.9836, 0.4456], ["Si", 0.3213, 0.1233, 0.4509], ["Si", 0.1874, 0.4072, 0.4525], ["Si", 0.5109, 0.5008, 0.44], ["Si", 0.3926, 0.7999, 0.4437], ["Si", 0.6804, 0.8944, 0.44], ["Si", 0.607, 0.2005, 0.4373], ["Si", 0.8981, 0.2958, 0.4379], ["Si", 0.806, 0.5993, 0.441], ["Si", 0.0975, 0.7022, 0.4424], ["C", 0.2503, 0.2567, 0.411], ["C", 0.3442, 0.9581, 0.4108], ["C", 0.4505, 0.6509, 0.407], ["C", 0.5557, 0.3517, 0.404], ["C", 0.6482, 0.0482, 0.4037], ["C", 0.7452, 0.746, 0.406], ["C", 0.8507, 0.4494, 0.4048], ["C", 0.943, 0.1404, 0.4069], ["C", 0.0404, 0.8496, 0.4072], ["C", 0.1486, 0.549, 0.4088], ["Si", 0.1022, 0.1981, 0.372], ["Si", 0.196, 0.9037, 0.3717], ["Si", 0.2981, 0.598, 0.3706], ["Si", 0.3968, 0.3011, 0.3702], ["Si", 0.4933, 0.001, 0.3698], ["Si", 0.5975, 0.6989, 0.3688], ["Si", 0.7021, 0.4012, 0.3675], ["Si", 0.7985, 0.097, 0.3679], ["Si", 0.897, 0.7986, 0.369], ["Si", 0.0034, 0.4998, 0.3695], ["C", 0.15, 0.05, 0.3327], ["C", 0.45, 0.15, 0.3327], ["C", 0.35, 0.45, 0.3327], ["C", 0.65, 0.55, 0.3327], ["C", 0.55, 0.85, 0.3327], ["C", 0.85, 0.95, 0.3327], ["C", 0.75, 0.25, 0.3327], ["C", 0.05, 0.35, 0.3327], ["C", 0.95, 0.65, 0.3327], ["C", 0.25, 0.75, 0.3327], ["Si", 0.0, 0.0, 0.2957], ["Si", 0.3, 0.1, 0.2957], ["Si", 0.2, 0.4, 0.2957], ["Si", 0.5, 0.5, 0.2957], ["Si", 0.4, 0.8, 0.2957], ["Si", 0.7, 0.9, 0.2957], ["Si", 0.6, 0.2, 0.2957], ["Si", 0.9, 0.3, 0.2957], ["Si", 0.8, 0.6, 0.2957], ["Si", 0.1, 0.7, 0.2957], ["C", 0.25, 0.25, 0.2587], ["C", 0.35, 0.95, 0.2587], ["C", 0.45, 0.65, 0.2587], ["C", 0.55, 0.35, 0.2587], ["C", 0.65, 0.05, 0.2587], ["C", 0.75, 0.75, 0.2587], ["C", 0.85, 0.45, 0.2587], ["C", 0.95, 0.15, 0.2587], ["C", 0.05, 0.85, 0.2587], ["C", 0.15, 0.55, 0.2587], ["Si", 0.1, 0.2, 0.2218], ["Si", 0.2, 0.9, 0.2218], ["Si", 0.3, 0.6, 0.2218], ["Si", 0.4, 0.3, 0.2218], ["Si", 0.5, 1.0, 0.2218], ["Si", 0.6, 0.7, 0.2218], ["Si", 0.7, 0.4, 0.2218], ["Si", 0.8, 0.1, 0.2218], ["Si", 0.9, 0.8, 0.2218], ["Si", 1.0, 0.5, 0.2218], ["C", 0.15, 0.05, 0.1848], ["C", 0.45, 0.15, 0.1848], ["C", 0.35, 0.45, 0.1848], ["C", 0.65, 0.55, 0.1848], ["C", 0.55, 0.85, 0.1848], ["C", 0.85, 0.95, 0.1848], ["C", 0.75, 0.25, 0.1848], ["C", 0.05, 0.35, 0.1848], ["C", 0.95, 0.65, 0.1848], ["C", 0.25, 0.75, 0.1848], ["Si", 0.0, 0.0, 0.1479], ["Si", 0.3, 0.1, 0.1479], ["Si", 0.2, 0.4, 0.1479], ["Si", 0.5, 0.5, 0.1479], ["Si", 0.4, 0.8, 0.1479], ["Si", 0.7, 0.9, 0.1479], ["Si", 0.6, 0.2, 0.1479], ["Si", 0.9, 0.3, 0.1479], ["Si", 0.8, 0.6, 0.1479], ["Si", 0.1, 0.7, 0.1479], ["C", 0.25, 0.25, 0.1109], ["C", 0.35, 0.95, 0.1109], ["C", 0.45, 0.65, 0.1109], ["C", 0.55, 0.35, 0.1109], ["C", 0.65, 0.05, 0.1109], ["C", 0.75, 0.75, 0.1109], ["C", 0.85, 0.45, 0.1109], ["C", 0.95, 0.15, 0.1109], ["C", 0.05, 0.85, 0.1109], ["C", 0.15, 0.55, 0.1109], ["Si", 0.1038, 0.1991, 0.0725], ["Si", 0.2001, 0.9011, 0.0747], ["Si", 0.3003, 0.6023, 0.0755], ["Si", 0.4013, 0.3017, 0.0704], ["Si", 0.4991, 0.0033, 0.0728], ["Si", 0.6005, 0.6973, 0.0756], ["Si", 0.7009, 0.399, 0.0714], ["Si", 0.8021, 0.1002, 0.0737], ["Si", 0.9001, 0.7982, 0.0765], ["Si", 0.9986, 0.499, 0.0734], ["C", 0.1535, 0.047, 0.0361], ["C", 0.4509, 0.1545, 0.0282], ["C", 0.3539, 0.4617, 0.0373], ["C", 0.6509, 0.5526, 0.0364], ["C", 0.5486, 0.8463, 0.0414], ["C", 0.8506, 0.9441, 0.0407], ["C", 0.7584, 0.25, 0.0321], ["C", 0.0559, 0.3508, 0.0334], ["C", 0.9481, 0.6527, 0.0395], ["C", 0.2468, 0.7495, 0.0392], ["Si", 0.0003, 0.9848, 0.0043], ["Si", 0.2957, 0.075, 0.9915], ["Si", 0.2045, 0.4283, 0.0007], ["Si", 0.4982, 0.5238, 0.9985], ["Si", 0.4005, 0.7984, 0.0056], ["Si", 0.7, 0.8884, 0.0069], ["Si", 0.6239, 0.1718, 0.9938], ["Si", 0.9219, 0.2773, 0.9944], ["Si", 0.7985, 0.6167, 0.0009], ["Si", 0.0937, 0.7085, 0.0042], ["Al", 0.2922, 0.0271, 0.7393], ["O", 0.949, 0.6478, 0.4693], ["O", 0.819, 0.0514, 0.7832], ["O", 0.8125, 0.9433, 0.469], ["O", 0.4745, 0.7466, 0.6943], ["Al", 0.8913, 0.3108, 0.5845], ["Al", 0.8151, 0.398, 0.8178], ["O", 0.1293, 0.5686, 0.9725], ["O", 0.0378, 0.8413, 0.8142], ["O", 0.5163, 0.5654, 0.6196], ["O", 0.7339, 0.3512, 0.8712], ["O", 0.0849, 0.8857, 0.6488], ["Al", 0.673, 0.9712, 0.812], ["O", 0.3866, 0.3524, 0.8073], ["O", 0.6078, 0.8504, 0.581], ["O", 0.0472, 0.8462, 0.976], ["Zr", 0.7609, 0.0185, 0.7131], ["O", 0.8903, 0.4776, 0.7132], ["O", 0.1016, 0.6867, 0.5668], ["O", 0.9128, 0.6597, 0.6449], ["O", 0.1402, 0.4089, 0.8864], ["O", 0.1747, 0.4779, 0.5076], ["O", 0.5472, 0.4418, 0.9552], ["O", 0.4814, 0.1564, 0.4691], ["O", 0.354, 0.7974, 0.6131], ["Al", 0.487, 0.7122, 0.5805], ["O", 0.6261, 0.2167, 0.6999], ["O", 0.2281, 0.117, 0.9435], ["O", 0.8256, 0.3641, 0.6389], ["O", 0.3847, 0.3204, 0.6582], ["O", 0.543, 0.0803, 0.831], ["Al", 0.4076, 0.1895, 0.8382], ["Al", 0.1744, 0.8161, 0.5982], ["Al", 0.1847, 0.5243, 0.7266], ["O", 0.5374, 0.4022, 0.5353], ["Al", 0.4591, 0.1582, 0.6776], ["O", 0.9493, 0.3209, 0.9386], ["Al", 0.1597, 0.7568, 0.779], ["O", 0.2734, 0.356, 0.9598], ["O", 0.8863, 0.1978, 0.7131], ["Al", 0.0029, 0.5043, 0.9229], ["O", 0.8668, 0.4445, 0.5386], ["Al", 0.96, 0.4938, 0.653], ["O", 0.427, 0.2742, 0.8908], ["O", 0.3698, 0.5123, 0.7213], ["Al", 0.0657, 0.2175, 0.7161], ["O", 0.6099, 0.9634, 0.6643], ["O", 0.5407, 0.8487, 0.4681], ["Al", 0.7091, 0.3725, 0.5197], ["Al", 0.4867, 0.7896, 0.7532], ["Al", 0.7706, 0.3401, 0.6986], ["O", 0.2202, 0.1763, 0.8452], ["Al", 0.4461, 0.8807, 0.6566], ["O", 0.2508, 0.1501, 0.4998], ["Al", 0.2457, 0.2651, 0.9099], ["O", 0.4424, 0.6667, 0.9757], ["O", 0.1178, 0.1993, 0.6563], ["O", 0.9426, 0.1153, 0.9764], ["O", 0.5146, 0.1424, 0.616], ["Al", 0.8292, 0.2234, 0.906], ["O", 0.0472, 0.4168, 0.597], ["Al", 0.1174, 0.0867, 0.5331], ["O", 0.3602, 0.9276, 0.9752], ["Al", 0.5812, 0.3459, 0.9086], ["O", 0.9913, 0.1625, 0.5709], ["Al", 0.2087, 0.3555, 0.6309], ["O", 0.7449, 0.7585, 0.9768], ["O", 0.8564, 0.0312, 0.6399], ["O", 0.7186, 0.2404, 0.5668], ["O", 0.3185, 0.3823, 0.58], ["O", 0.9683, 0.6321, 0.8846], ["Zr", 0.167, 0.3876, 0.8181], ["O", 0.6308, 0.4855, 0.6997], ["O", 0.1206, 0.0737, 0.7504], ["O", 0.0325, 0.3305, 0.4665], ["O", 0.602, 0.9288, 0.7562], ["O", 0.1933, 0.5813, 0.7915], ["O", 0.4177, 0.6475, 0.5327], ["O", 0.14, 0.3544, 0.7469], ["Zr", 0.7635, 0.6203, 0.7444], ["O", 0.2433, 0.7533, 0.467], ["Zr", 0.9946, 0.0679, 0.8186], ["O", 0.6647, 0.5355, 0.4696], ["Al", 0.8988, 0.7288, 0.842], ["O", 0.8564, 0.578, 0.8047], ["O", 0.5785, 0.6479, 0.7715], ["Al", 0.9881, 0.7714, 0.6818], ["O", 0.856, 0.5227, 0.962], ["O", 0.0505, 0.9892, 0.4904], ["O", 0.9004, 0.091, 0.8753], ["O", 0.6748, 0.2238, 0.9409], ["O", 0.9685, 0.2974, 0.8159], ["Al", 0.3548, 0.4827, 0.5284], ["Al", 0.0411, 0.5309, 0.5476], ["O", 0.8446, 0.8172, 0.7185], ["Zr", 0.5192, 0.3479, 0.6009], ["O", 0.7567, 0.8342, 0.8372], ["Al", 0.0423, 0.0554, 0.6232], ["O", 0.1067, 0.702, 0.7234], ["O", 0.6972, 0.3747, 0.7736], ["O", 0.3165, 0.8598, 0.7673], ["O", 0.3754, 0.4446, 0.4677], ["O", 0.6517, 0.015, 0.9767], ["O", 0.3472, 0.0074, 0.6817], ["Al", 0.4853, 0.5729, 0.6789], ["O", 0.7472, 0.2596, 0.4694], ["Zr", 0.6842, 0.026, 0.6007], ["Zr", 0.4997, 0.363, 0.7506], ["O", 0.1415, 0.482, 0.6692], ["O", 0.1666, 0.9879, 0.5794], ["O", 0.3998, 0.175, 0.7401]]}, "definitions": "The barrier for holes is the channel's valence edge less the insulator's, and that for electrons is the insulator's conduction edge less the channel's. By our own rule, the glass's valence edge passes over one filled level for every 20 anions, which in oxides usually puts it 0.2 to 0.7 eV under the highest, and with nitrogen can put it further. Its conduction edge passes over up to as many empty levels that are spread over fewer than ten atoms.", "run_times": ["r²SCAN and HSE06 on the channel's crystal in our DFT code (8 atoms): 9 s on 16 vCPUs (AMD EPYC).", "melt, quench and vibrations of the glass with PET-MAD, 6 runs (117 atoms): 1,742 to 2,036 s each on 4 vCPUs (AMD EPYC).", "r²SCAN relaxation of the glass in our DFT code, 6 runs (117 atoms): 76 to 155 s each on 16 vCPUs (AMD EPYC).", "levels of the glass in our DFT code, once with HSE06 and twice with dielectric-dependent PBE0, 6 runs (117 atoms): 183 to 351 s each on 16 vCPUs (AMD EPYC, Intel Xeon).", "melt and quench of the insulator on the channel with PET-MAD, 10 runs (241 atoms): 637 to 1,521 s each on 16 vCPUs (AMD EPYC, Intel Xeon).", "r²SCAN relaxation of the stack in our DFT code, 10 runs (241 atoms): 61 to 133 s each on 16 vCPUs (AMD EPYC, Intel Xeon)."]}